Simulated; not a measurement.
{"guest": "Ga", "face": "Nb(110)", "about": "Ga in place of Nb, from the face inwards. That bears on whether it gathers at the face of a growing film of Nb, or is buried in it.", "method": "Plane-wave PAW DFT in VASP 6.6.1, with its usual datasets at 450 eV. rev-vdW-DF2 made the structures, from the proposals of the learned potential PET-MAD. RPBE, BEEF-vdW and r²SCAN+rVV10 are single points on those, with all lengths scaled to each one's own lattice. The face is an ideal one, in a small cell with no other defect, and energies are electronic unless they say otherwise. The slab is Nb48, 11.6 Å thick with its lowest 16 atoms held, in a cell of 0.61 nm² by 25.1 Å. Its k-mesh is 3×3 for structures and 4×4 shifted for energies, which are extrapolated from a Gaussian smearing of 0.2 eV, and have a dipole correction. The slab's runs have no spin, and each state was tested for a magnet from one start in rev-vdW-DF2. Against rev-vdW-DF2's, lengths are +1.2% in RPBE, +0.8% in BEEF-vdW, +0.1% in r²SCAN+rVV10. The guest is counted from GaH3 less 3/2 H2, in the gas, and the atom that it replaces from solid Nb.", "search": "One Nb atom was replaced in each of 3 of its planes. At each site, PET-MAD relaxed 32 starts up to 1.5 Å off the site, and DFT the lowest one or two that stayed within 2.4 Å of it and left the other atoms on theirs. Any structure in which whole planes of the film had slid was set aside, even if lower, since these values are for the unfaulted film. The guest may be lower between the atoms, on top of the face, or where a neighbour has filled the site, none of which is sought here, and nor is any barrier.", "known_errors": ["Our check against measurements, mostly quoted ones, had only lone atoms in pure metals, with no halogen and only two on a lattice site. It added the interstitials' zero-point energies. For the deepest H's energy against the enthalpy of solution in the bulk, in 14 cases (H), rev-vdW-DF2 was off by a mean 0.11 eV (24% of their mean size), and by 21% in the changes between them, which met our mark. The first figure is 42% in RPBE, 52% in BEEF-vdW and 23% in r²SCAN+rVV10. For the face's state against the deepest, beside the enthalpy of segregation, in 15 cases (C, S, Si and H), rev-vdW-DF2 was off by a mean 0.29 eV (23% of their mean size), and by 56% in the changes between them, which missed our mark. The first figure is 25% in RPBE, 25% in BEEF-vdW and 30% in r²SCAN+rVV10. Those on a lattice site were off by 0.70 eV (50%) and 0.75 eV (79%), against measurements that we had marked beforehand as weak.", "In random samples, the differences between a case's states and tops moved by a mean 0.01 eV (1% of their mean size) and at most 0.10 eV, in 174 cases, with two more k-points each way in rev-vdW-DF2. Lone atoms' formation energies then moved by a mean 0.01 eV (1% of their mean size) and at most 0.14 eV, in 171 cases. The Bader charges' grid wasn't tested.", "Our DFT code, a second code with its own datasets, differed on the energies between states and tops by a mean 0.02 eV (1% of their mean size) and at most 0.14 eV, in 122 cases, and in r²SCAN+rVV10 by a mean 0.02 eV (1% of their mean size) and at most 0.15 eV, in 122 cases. It didn't repeat the formation energies.", "On lattice sites, a larger slab moved those differences in rev-vdW-DF2 by a mean 0.11 eV (13% of their mean size) and at most 0.53 eV, in 18 cases, and the formation energies by a mean 0.09 eV (5% of their mean size) and at most 0.59 eV, in 20 cases.", "Between the atoms, a larger slab moved those differences in rev-vdW-DF2 by a mean 0.08 eV (4% of their mean size) and at most 0.37 eV, in 9 cases, and the formation energies by a mean 0.05 eV (4% of their mean size) and at most 0.20 eV, in 9 cases.", "With three times the starts, on the same potential, 1 of 119 states and 1 of 15 tops were new or over 0.05 eV lower."], "sites": [{"site_under_the_outermost_atoms_Å": 0.0, "the_guest_lies": "in the site", "formation_energy_eV": {"rev-vdW-DF2": -2.61, "RPBE": -2.27, "BEEF-vdW": -2.49, "r²SCAN+rVV10": -2.83, "range": "0.56 eV, 22% of their mean size", "signs": "agree"}, "energy_over_that_at_4.6_Å_eV": {"rev-vdW-DF2": -0.4, "RPBE": -0.44, "BEEF-vdW": -0.47, "r²SCAN+rVV10": -0.38, "range": "0.09 eV, 21% of their mean size", "signs": "agree"}, "in_rev-vdW-DF2": {"move_off_the_site_Å": 0.0, "height_over_the_clean_face's_outermost_atoms_Å": 0.0, "nearest_neighbours_Å": {"Nb": [2.81, 2.81, 2.94, 2.94, 2.94, 2.94, 3.2, 3.2, 3.2, 3.2]}, "bader_charge_e": -0.64, "largest_move_of_a_film_atom_Å": 0.1, "it_and_its_neighbours_Å": "Ga 0.00 0.00 0.00; Nb -1.36 0.96 -2.26; Nb 1.36 -0.97 -2.26; Nb -2.76 -1.00 -0.02; Nb -0.02 -2.94 -0.02; Nb 0.02 2.94 -0.02; Nb 2.77 1.00 -0.02; Nb 1.34 1.90 -2.20; Nb -1.34 -1.90 -2.20; Nb -2.61 1.85 -0.01; Nb 2.62 -1.85 -0.01"}}, {"site_under_the_outermost_atoms_Å": 2.2, "the_guest_lies": "in the site", "formation_energy_eV": {"rev-vdW-DF2": -1.84, "RPBE": -1.47, "BEEF-vdW": -1.66, "r²SCAN+rVV10": -2.1, "range": "0.63 eV, 36% of their mean size", "signs": "agree"}, "energy_over_that_at_4.6_Å_eV": {"rev-vdW-DF2": 0.37, "RPBE": 0.36, "BEEF-vdW": 0.36, "r²SCAN+rVV10": 0.36, "range": "0.01 eV, 3% of their mean size", "signs": "agree"}, "in_rev-vdW-DF2": {"move_off_the_site_Å": 0.05, "height_over_the_clean_face's_outermost_atoms_Å": -2.3, "nearest_neighbours_Å": {"Nb": [2.83, 2.83, 2.84, 2.84, 2.85, 2.85, 2.85, 2.85, 3.18, 3.19, 3.22, 3.22, 3.23, 3.24]}, "bader_charge_e": -0.59, "largest_move_of_a_film_atom_Å": 0.1, "it_and_its_neighbours_Å": "Ga 0.00 0.00 -2.30; Nb -1.35 0.96 0.00; Nb 1.35 -0.96 0.00; Nb 1.35 -0.95 -4.61; Nb -1.35 0.95 -4.61; Nb -0.02 2.84 -2.25; Nb 2.69 0.93 -2.25; Nb -2.69 -0.93 -2.25; Nb 0.02 -2.85 -2.25; Nb 1.30 1.83 -0.05; Nb -1.30 -1.84 -0.05; Nb 1.32 1.87 -4.55; Nb -1.33 -1.87 -4.55; Nb -2.64 1.87 -2.26; Nb 2.64 -1.87 -2.26"}}, {"site_under_the_outermost_atoms_Å": 4.6, "the_guest_lies": "in the site", "formation_energy_eV": {"rev-vdW-DF2": -2.21, "RPBE": -1.83, "BEEF-vdW": -2.02, "r²SCAN+rVV10": -2.45, "range": "0.62 eV, 29% of their mean size", "signs": "agree"}, "in_rev-vdW-DF2": {"move_off_the_site_Å": 0.01, "height_over_the_clean_face's_outermost_atoms_Å": -4.57, "nearest_neighbours_Å": {"Nb": [2.85, 2.85, 2.86, 2.86, 2.86, 2.86, 2.87, 2.87, 3.23, 3.23, 3.24, 3.24, 3.28, 3.28]}, "bader_charge_e": -0.69, "largest_move_of_a_film_atom_Å": 0.06, "it_and_its_neighbours_Å": "Ga 0.00 0.00 -4.57; Nb -1.35 0.95 -2.24; Nb 1.35 -0.95 -2.24; Nb -0.01 2.86 -4.59; Nb 2.70 0.94 -4.59; Nb 0.01 -2.86 -4.59; Nb -2.70 -0.94 -4.59; Nb 1.34 -0.95 -6.92; Nb -1.34 0.95 -6.92; Nb 2.64 -1.86 -4.59; Nb -2.64 1.86 -4.59; Nb 1.33 1.88 -2.29; Nb -1.33 -1.88 -2.29; Nb -1.33 -1.89 -6.89; Nb 1.33 1.89 -6.89"}}], "run_times": ["rev-vdW-DF2 single points on a crystal at several volumes in VASP (1 atoms): 382 s on 16 vCPUs (AMD EPYC).", "RPBE single points on a crystal at several volumes in VASP (1 atoms): 25 s on 16 vCPUs (Intel Xeon).", "BEEF-vdW single points on a crystal at several volumes in VASP (1 atoms): 380 s on 16 vCPUs (AMD EPYC).", "r²SCAN+rVV10 single points on a crystal at several volumes in VASP (1 atoms): 96 s on 16 vCPUs (AMD EPYC).", "a search with the learned potential PET-MAD, 4 runs (48 atoms): 36 to 98 s each on 16 vCPUs (AMD EPYC, Intel Xeon).", "rev-vdW-DF2 relaxation of a slab in VASP, with the learned potential PET-MAD choosing the steps, 5 runs (48 atoms): 1,000 to 4,094 s each on 16 vCPUs (AMD EPYC, Intel Xeon).", "rev-vdW-DF2 single point on a slab in VASP, with Bader's charges by critic2, 4 runs (48 atoms): 1,063 to 3,036 s each on 16 vCPUs (AMD EPYC, Intel Xeon).", "RPBE, BEEF-vdW and r²SCAN+rVV10 single points on a slab in VASP, 4 runs (48 atoms): 3,220 to 8,513 s each on 16 vCPUs (AMD EPYC, Intel Xeon).", "rev-vdW-DF2 test for spin in VASP, 4 runs (48 atoms): 1,740 to 3,855 s each on 16 vCPUs (AMD EPYC, Intel Xeon).", "rev-vdW-DF2 relaxation of a molecule, and its single points in four functionals, in VASP, 2 runs (2 to 4 atoms): 132 to 321 s each on 16 vCPUs (AMD EPYC)."]}